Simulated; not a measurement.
{"formula": "Dy(H2PO2)3", "space_group": "C2/m", "property": "dielectric response", "method": {"name": "r²SCAN perturbation theory for the field, and r²SCAN+rVV10 finite displacements for the vibrations, at 0 K", "program": "our DFT code", "known_error": "In our tests against measurements, in r²SCAN, electronic permittivities of main-group and closed-shell compounds were typically 4% too high (65 crystals); in oxides with 4f in the core, three electronic ones were within 7%, but no tested crystal was molecular or hydrogen-bonded."}, "notes": ["The indices and the reflectance, at normal incidence, hold well below the gap and above the vibrations, and the polarisability is by Clausius and Mossotti's relation. A single permittivity is a mean over directions, and the single index and the reflectance follow from the mean electronic permittivity. The principal indices are listed lowest first, and the birefringence is their spread.", "Tensors have x along a and y in the plane of a and b, and a Born tensor is that of the atom at its site's listed position, with a row for each direction of the field. An element's sites are numbered in the structure's order.", "The listed frequencies are harmonic, at Γ and transverse, with each degenerate set given once, and a negative one is imaginary. Stability away from Γ wasn't calculated.", "The remaining notes are on the crystal's structure and ground state.", "Dy is calculated as trivalent, with its 4f electrons held in the core, so their moment and levels are left out. Its PAW file is pslibrary's, regenerated with an added f projector that was set by agreement with VASP.", "The gap in r²SCAN+rVV10 is usually too narrow, but the 4f levels that are left out, above all Pr's and Tb's, can really lie inside a wide gap, and make the real one narrower still."], "structure": {"cell": {"a": 13.755, "b": 5.733, "c": 11.86, "beta": 121.88}, "sites": [["Dy", "2a", 0, 0, 0], ["Dy", "2c", 0, 0, 0.5], ["H", "4i", 0.2029, 0, 0.3887], ["H", "4i", 0.2829, 0, 0.2664], ["H", "4i", 0.3238, 0, 0.6464], ["H", "4i", 0.5152, 0, 0.7668], ["H", "8j", 0.2384, 0.1941, 0.8739], ["P", "4i", 0.1694, 0, 0.8566], ["P", "4i", 0.3093, 0, 0.3985], ["P", "4i", 0.4178, 0, 0.7779], ["O", "4i", 0.0657, 0, 0.7168], ["O", "4i", 0.1459, 0, 0.9679], ["O", "8j", 0.0847, 0.2762, 0.1562], ["O", "8j", 0.1287, 0.2755, 0.5353]], "relaxed_in": "r²SCAN+rVV10", "starting_structure": "a calculated one from the Materials Project"}, "values": {"static_permittivity": null, "electronic_permittivity": 2.58, "ionic_permittivity": null, "refractive_index": 1.61, "principal_refractive_indices": [1.574, 1.615, 1.626], "birefringence": 0.051, "reflectance_below_the_gap": 0.054, "electronic_polarisability_Å3_per_formula_unit": 16.3, "static_permittivity_tensor": null, "electronic_permittivity_tensor": [[2.48, 0, -0.02], [0, 2.64, 0], [-0.02, 0, 2.6]], "born_charges_e": [{"site": "Dy1", "mean": 4.19, "tensor": [[4.0, 0, -0.15], [0, 4.45, 0], [-0.47, 0, 4.12]]}, {"site": "Dy2", "mean": 4.15, "tensor": [[3.74, 0, 0.12], [0, 4.43, 0], [0.36, 0, 4.29]]}, {"site": "H1", "mean": -0.2, "tensor": [[-0.22, 0, 0], [0, -0.21, 0], [-0.01, 0, -0.17]]}, {"site": "H2", "mean": -0.24, "tensor": [[-0.21, 0, 0.04], [0, -0.21, 0], [0.08, 0, -0.3]]}, {"site": "H3", "mean": -0.2, "tensor": [[-0.13, 0, 0], [0, -0.2, 0], [0, 0, -0.26]]}, {"site": "H4", "mean": -0.26, "tensor": [[-0.37, 0, -0.01], [0, -0.21, 0], [0.02, 0, -0.19]]}, {"site": "H5", "mean": -0.17, "tensor": [[-0.16, 0, 0.04], [0.01, -0.17, 0.04], [0.01, 0.05, -0.17]]}, {"site": "P1", "mean": 2.38, "tensor": [[2.32, 0, -0.35], [0, 1.54, 0], [-0.23, 0, 3.27]]}, {"site": "P2", "mean": 2.47, "tensor": [[1.8, 0, 0.3], [0, 3.42, 0], [0.27, 0, 2.19]]}, {"site": "P3", "mean": 2.46, "tensor": [[1.82, 0, -0.33], [0, 3.41, 0], [-0.37, 0, 2.14]]}, {"site": "O1", "mean": -1.68, "tensor": [[-1.09, 0, -0.14], [0, -0.95, 0], [-0.19, 0, -2.99]]}, {"site": "O2", "mean": -1.75, "tensor": [[-2.43, 0, 0.66], [0, -1.05, 0], [0.94, 0, -1.76]]}, {"site": "O3", "mean": -1.71, "tensor": [[-1.07, 0.25, 0.08], [0.23, -2.4, -0.97], [0.08, -0.81, -1.65]]}, {"site": "O4", "mean": -1.7, "tensor": [[-1.44, -0.63, -0.2], [-0.83, -2.42, -0.56], [-0.32, -0.48, -1.24]]}], "infrared_active_frequencies_cm-1": [-76, 38, 50, 57, 78, 94, 99, 109, 120, 130, 146, 154, 162, 178, 191, 223, 243, 256, 272, 280, 289, 443, 451, 487, 797, 808, 813, 914, 921, 941, 1065, 1071, 1076, 1076, 1087, 1102, 1138, 1142, 1143, 1149, 1149, 1172, 2396, 2428, 2462, 2466, 2472, 2475], "permittivity_that_each_adds": null, "other_optical_frequencies_cm-1": [-85, -31, 53, 53, 73, 99, 107, 129, 134, 170, 175, 178, 226, 253, 268, 272, 280, 305, 456, 464, 492, 804, 804, 824, 914, 919, 941, 1057, 1068, 1077, 1078, 1101, 1105, 1135, 1144, 1149, 1155, 1167, 1208, 2396, 2429, 2466, 2468, 2473, 2477], "highest_polar_longitudinal_frequency_cm-1": 2476}, "ground_state": {"method": "r²SCAN+rVV10", "program": "our DFT code", "energy_above_hull_meV_per_atom": 75, "magnetic_order_without_4f_moments": "none"}, "notes_on_the_results": {"notes": ["Light that passes straight through the layers has indices of 1.610 and 1.626, which differ by 0.016.", "The static permittivity is too unsure to count as a result. A vibration at Γ is imaginary, at 85i cm⁻¹, so in r²SCAN+rVV10 the crystal would distort, unless zero-point motion or heat holds it. The ions' response holds only at a minimum. Moving the atoms along the vibration at 85i cm⁻¹ would lower the space group to P-1. From the electrons and the real vibrations alone, the static permittivity would be 6.08 along b, and from 4.80 to 6.61 in the plane of a and c, with a mean of 5.83. That leaves out a polar vibration that came out imaginary or at zero, so a real crystal's value may be far higher for a field along that vibration's dipole.", "The lowest optical vibration's kinetic energy is 58% O, 26% H and 16% P, and the highest one's 96% H.", "By site, the lowest vibration's kinetic energy is 25% H5, 22% O2, 18% O3, 14% P1 and 11% O1.", "The structure's symmetry forbids piezoelectricity."]}, "run_times": {"this_property": ["Our DFT code, r²SCAN+rVV10 finite-difference Γ-point phonons with their ground state (32 atoms, 24 k-points): 40 min on 16 vCPUs (AMD EPYC).", "Our DFT code, r²SCAN DFPT permittivity and Born charges with their ground state (32 atoms, 24 k-points): 1.7 min on 16 vCPUs (AMD EPYC).", "Together these used 11 vCPU-hours."]}}